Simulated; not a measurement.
{"formula": "CsBe2ScF8", "space_group": "R-3", "property": "orbital make-up of the electronic states", "method": {"name": "r²SCAN, with Löwdin's projections of the states", "program": "our DFT code", "known_error": "In our tests on 61 crystals, our DFT code and VASP agreed within 0.05 eV on a centre and 1 point on a share nine times in ten, but another choice of orbitals often changes a share by 10 to 60% of itself, and typically moves a centre by 0.1 eV, or by 0.3 for an early metal's d and 0.7 for a metal's p."}, "notes": ["Our DFT code projects the states on free atoms' orbitals, made orthogonal by Löwdin's method, and our own script averages over energy, so counts and shares are approximate.", "A shell's centre is the mean energy of the middle 80% of its filled states, over all its element's atoms, and its marks are the means around their 10% and 90% points. Its count includes its share of the bonds, so a formally empty shell has one too.", "What a shell has below the lowest energy that is counted, as in the 2s bands of N, O and F, is left out, so its count can be short.", "Energies are from the valence-band top, and states are counted down to −12 eV, or −17 for Cs 5p. A shell may have gaps between its marks, so its centre is a mean and needn't be a level. Weight in a distant band can pull a mark far out, and the centre too.", "The shares of the highest filled and the lowest empty state are means over any states that are degenerate with them. Those within 0.3 eV can differ, since a flatter band nearby can outweigh that state.", "The rest of the states lies in shells that aren't named, such as most elements' outer s, or in no orbital, as between the atoms. Most metals' empty p shells aren't projected on, so their neighbours' counts and shares take in part of that weight.", "The empty d shell of Cs isn't projected on, so the other atoms' shares take in part of that weight.", "The d shell of Sc is wide enough to take in part of the neighbours' states, so its weight in the filled states can be too high.", "These states are calculated without spin–orbit coupling, which would split Cs 5p.", "The remaining notes are on the crystal's structure and ground state.", "The gap of a halide in r²SCAN is typically 25 to 35% too narrow, by our tests."], "structure": {"cell": {"a": 5.025, "c": 25.48}, "sites": [["Cs", "3a", 0, 0, 0], ["Be", "6c", 0, 0, 0.2361], ["Sc", "3b", 0, 0, 0.5], ["F", "6c", 0, 0, 0.2943], ["F", "18f", 0.0214, 0.4028, 0.8797]], "relaxed_in": "r²SCAN", "starting_structure": "a calculated one from the Alexandria database"}, "values": {"filled_shells": {"Cs 5p": {"electrons_per_atom": 5.9, "centre_eV": -3.73, "lower_mark_eV": -4.0, "upper_mark_eV": -2.6}, "Sc 3d": {"electrons_per_atom": 1.0, "centre_eV": -3.1, "lower_mark_eV": -4.4, "upper_mark_eV": -1.6}, "F 2p": {"electrons_per_atom": 5.6, "centre_eV": -1.97, "lower_mark_eV": -3.9, "upper_mark_eV": -0.2}}, "shares_within_0.3_eV_of_the_valence_band_top_percent": {"F 2p": 94, "the rest": 6}, "shares_within_0.3_eV_of_the_conduction_band_bottom_percent": {"Sc 3d": 90, "F 2p": 8, "the rest": 2}, "shares_of_the_highest_filled_state_percent": {"F 2p": 94, "the rest": 6}, "shares_of_the_lowest_empty_state_percent": {"Sc 3d": 91, "F 2p": 7, "the rest": 2}}, "ground_state": {"method": "r²SCAN", "program": "our DFT code", "energy_above_hull_meV_per_atom": 9, "magnetic_order": "none"}, "notes_on_the_results": {"notes": ["The highest energy at which Cs 5p holds most of the states is −3.66 eV, with no empty range between that and the next filled states."]}, "run_times": {"this_property": ["Our DFT code, r²SCAN single point with density of states (12 atoms, 6×6×6 k-mesh, 13×13×13 k-mesh for the density of states): 32 s on 16 vCPUs (Intel Xeon)."]}}